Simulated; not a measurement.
{"conductor": "OsSi (CsCl type)", "space_group": "Pm-3m (221)", "shape": "a free-standing wire along [110]", "atoms_in_the_bare_cut's_repeat": "Os3Si3", "nominal_diameter_nm_at_r²SCAN's_lattice": 0.48, "series": ["The wires of OsSi (CsCl type) along [110]"], "about": "The ballistic conductance counts the channels that are open along the current, with the atoms at rest. It's the most that this perfect periodic structure could pass, with ideal contacts, and isn't a resistivity: a real line conducts far less once it's longer than a mean free path, and roughness can scatter its surface's states most.", "method": "Plane-wave PAW DFT in VASP, in r²SCAN, PBEsol, RPBE and PBEsol+SOC, at 450 eV, with the datasets Si and Os, about 11 Å of vacuum and no dipole correction. The structure is r²SCAN's, and in PBEsol and RPBE it's scaled evenly to that method's own bulk volume, without being relaxed again. PBEsol+SOC adds spin–orbit coupling to PBEsol's converged potential, without further self-consistency. The self-consistent run, which gives the work function, has a Gaussian smearing of 0.06 eV, and k-points that span 60 Å or more. In its fixed potential we took the bands and their slopes at 76 k-points in r²SCAN, on a mesh that is 6 times as fine near the Fermi level. Our own script then continued each level linearly across its cell of that mesh, found the chemical potential at 300 K, and averaged the number of open channels over the electrons' energies. The bulk's values are calculated likewise, along the same direction. The nominal diameter and cross-section are those of a cylinder that holds the conductor's atoms at the bulk's mean volume for an atom. The excess energy is at 0 K, over as much of the bulk crystal as its atoms make. 1 fΩ m² is 10⁻¹⁵ Ω m², and one quantum is 77.5 µS.", "structure_found_by": "Of the round cuts of about this diameter through the crystal, we took the one that breaks the fewest bonds for its girth and keeps near the formula, by a count of bonds and not by DFT. It keeps r²SCAN's bulk lattice along its axis, in the shortest repeat. PBEsol relaxed all its atoms, both as cut and from a shaken start with no symmetry. The shaken one ended no lower, to within 4 meV, so r²SCAN then relaxed the other. Longer repeats and other packings weren't searched, so it needn't be the lowest form, and a real wire might reconstruct or break up. r²SCAN's relaxation has 0.1 eV of smearing, and k-points that span 80 Å or more. With those it also tried a start with parallel moments and one with mixed signs. No moment of 0.1 μB stayed that lowers the cell by 3 meV, so the final runs start with no spin. r²SCAN was also searched again with its final run's settings, from parallel and mixed moments, and the lowest settled state is taken if it's over 3 meV lower, in that method alone and with no further relaxation.", "tests": "Our sums gave free electrons' exact conductance within 1% in one, two and three dimensions, but they can miscount at a node or a small gap, usually upwards, unless the mesh there is very fine. Several metals' bulk conductances are within about 1% of those that a second code, our DFT code, gave by another method, and CoSi's and CuAl2's within 3%. A finer mesh moved most tested bulks' by at most about 1%. In six wires, of Cu, Ru, Mo, NiAl, CoSi and NbAs, a cutoff of 600 eV, 5 Å more vacuum or denser k-points in the self-consistent run moved r²SCAN's conductance by at most 1.3%, its excess energy by 0.2% and its work function by 0.09 eV (2%). Two other settings matter more. ", "lab_check": "The conductance hasn't been checked against measurements. The work functions missed our check, on 24 clean faces of ten elements, in films of 1.5 nm or more, against Derry, Kern and Worth's recommended values (as arXiv:1902.07811 quotes them). On average r²SCAN's were 0.28 eV (5.9%) off, PBEsol's 0.20 eV (4.2%) and RPBE's 0.41 eV (8.7%), mostly too low, where our mark was 5%. Their changes between faces were 38 to 43% off, against a mark of 35%, though about 89% had the right sign.", "doubts": ["Some of these results are doubtful; see the notes after them."], "results": {"r²SCAN": {"ballistic_conductance_along": {"[110]": {"in_quanta_of_2e2_over_h": 0.216, "per_area_of_the_cross_section_per_fOhm_m2": 0.0914, "the_bulk's_per_fOhm_m2": 0.457, "over_the_bulk's": 0.2, "quanta_with_the_chemical_potential_shifted_by_eV": {"-0.2": 1.26, "-0.1": 1.62, "+0.1": 1.07, "+0.2": 2.68}, "conductivity_over_the_bulk's_if_all_states_had_one_lifetime": 0.0296}}, "gap_eV": 0.14, "density_of_states_at_the_chemical_potential_per_eV_and_atom_of_the_conductor": 0.179, "the_bulk's_density_of_states": 0.127, "work_function_eV": 4.56, "excess_energy_eV_per_atom": 1.771, "excess_energy_per_nominal_surface_J_m2": 2.7, "another_state_of_the_spins": {"from": "larger starting moments", "the_cell's_energy_over_the_state_above_eV": 0.001, "moments_muB": {"least": -0.01, "most": 0.08, "sum": 0.07}}}, "PBEsol": {"lengths_scaled_by": 0.9995, "ballistic_conductance_along": {"[110]": {"in_quanta_of_2e2_over_h": 0.393, "per_area_of_the_cross_section_per_fOhm_m2": 0.166, "the_bulk's_per_fOhm_m2": 0.47, "over_the_bulk's": 0.353, "quanta_with_the_chemical_potential_shifted_by_eV": {"-0.2": 1.26, "-0.1": 2.04, "+0.1": 1.29, "+0.2": 2.84}, "conductivity_over_the_bulk's_if_all_states_had_one_lifetime": 0.0534}}, "gap_eV": 0.1, "density_of_states_at_the_chemical_potential_per_eV_and_atom_of_the_conductor": 0.309, "the_bulk's_density_of_states": 0.135, "work_function_eV": 4.6, "excess_energy_eV_per_atom": 1.915, "excess_energy_per_nominal_surface_J_m2": 2.92}, "RPBE": {"lengths_scaled_by": 1.0104, "ballistic_conductance_along": {"[110]": {"in_quanta_of_2e2_over_h": 0.512, "per_area_of_the_cross_section_per_fOhm_m2": 0.212, "the_bulk's_per_fOhm_m2": 0.481, "over_the_bulk's": 0.441, "quanta_with_the_chemical_potential_shifted_by_eV": {"-0.2": 1.19, "-0.1": 2.1, "+0.1": 1.47, "+0.2": 2.87}, "conductivity_over_the_bulk's_if_all_states_had_one_lifetime": 0.0716}}, "gap_eV": 0.08, "density_of_states_at_the_chemical_potential_per_eV_and_atom_of_the_conductor": 0.378, "the_bulk's_density_of_states": 0.145, "work_function_eV": 4.43, "excess_energy_eV_per_atom": 1.52, "excess_energy_per_nominal_surface_J_m2": 2.27}, "PBEsol+SOC": {"lengths_scaled_by": 0.9995, "ballistic_conductance_along": {"[110]": {"in_quanta_of_2e2_over_h": 1.36, "per_area_of_the_cross_section_per_fOhm_m2": 0.576, "the_bulk's_per_fOhm_m2": 0.342, "over_the_bulk's": 1.68, "quanta_with_the_chemical_potential_shifted_by_eV": {"-0.2": 1.26, "-0.1": 1.02, "+0.1": 2.12, "+0.2": 2.86}, "conductivity_over_the_bulk's_if_all_states_had_one_lifetime": 0.352}}, "density_of_states_at_the_chemical_potential_per_eV_and_atom_of_the_conductor": 0.964, "the_bulk's_density_of_states": 0.122}}, "agreement_on_the_conductance_per_area": {"[110]": {"range_across_methods_as_percent_of_their_mean": 185, "it_is": "above the bulk's in some methods, and below it in others"}}, "inside_the_wire": {"about": "In r²SCAN.", "a_bond_joins_atoms_of_the_ideal_cut_within_A": 3.05, "percent_of_the_bulk's_bonds_lost": 57, "mean_change_in_a_bond's_length_percent": -4.4, "widest_distance_across_between_nuclei_A": 3.4, "percent_of_atoms_that_lost_a_bond": 100}, "structure_in_r²SCAN": {"repeat_A": [[4.1573, 0.0, 0.0]], "currents'_directions": {"[110]": [1.0, 0.0, 0.0]}, "atoms_A": [["Os", 0.0, 3.203, 5.908], ["Si", 2.079, 3.819, 8.044], ["Os", 2.079, 5.142, 6.193], ["Si", 0.0, 5.168, 7.26], ["Si", 2.079, 3.176, 4.862], ["Os", 0.0, 2.892, 8.262]]}, "notes_on_the_results": {"doubts": ["An atom moved by 0.8 Å from the ideal cut, so this has partly rebuilt itself, and may no longer have the named faces or the crystal's packing.", "In r²SCAN, PBEsol and RPBE it has a gap, so only thermal carriers conduct, and their number is very unsure, as these functionals usually underestimate gaps. The work function is then counted from within that gap.", "In r²SCAN two starts ended in different states of the spins. ", "In PBEsol+SOC the conductance changes by over half within 0.1 eV of the chemical potential, so a small error in the levels would move it much."]}, "run_times": ["r²SCAN relaxation of a bulk crystal, in VASP, 2 runs (2 atoms): 11 to 23 s each on 16 vCPUs (AMD EPYC, Intel Xeon).", "r²SCAN bands of a bulk crystal, in VASP (2 atoms): 184 s on 16 vCPUs (Intel Xeon).", "PBEsol relaxation of a bulk crystal, in VASP, 2 runs (2 atoms): 5 to 8 s each on 16 vCPUs (AMD EPYC).", "PBEsol bands of a bulk crystal, in VASP (2 atoms): 75 s on 16 vCPUs (AMD EPYC).", "RPBE relaxation of a bulk crystal, in VASP, 2 runs (2 atoms): 6 to 12 s each on 16 vCPUs (AMD EPYC).", "RPBE bands of a bulk crystal, in VASP (2 atoms): 102 s on 16 vCPUs (AMD EPYC).", "PBEsol bands with spin–orbit coupling of a bulk crystal, in VASP (2 atoms): 356 s on 16 vCPUs (AMD EPYC).", "PBEsol relaxation of a wire, in VASP, which ended unfinished (6 atoms): 247 s on 16 vCPUs (AMD EPYC).", "PBEsol relaxation of a wire, in VASP, 2 runs (6 atoms): 25 to 191 s each on 16 vCPUs (AMD EPYC, Intel Xeon).", "r²SCAN relaxation of a wire, in VASP (6 atoms): 202 s on 16 vCPUs (Intel Xeon).", "r²SCAN single point of a wire, in VASP, 4 runs (6 atoms): 301 to 344 s each on 16 vCPUs (AMD EPYC, Intel Xeon).", "r²SCAN bands of a wire, in VASP (6 atoms): 408 s on 16 vCPUs (AMD EPYC).", "r²SCAN single point of a bulk crystal, in VASP (2 atoms): 77 s on 16 vCPUs (AMD EPYC).", "PBEsol bands of a wire, in VASP (6 atoms): 158 s on 16 vCPUs (AMD EPYC).", "PBEsol single point of a bulk crystal, in VASP (2 atoms): 28 s on 16 vCPUs (Intel Xeon).", "RPBE bands of a wire, in VASP (6 atoms): 115 s on 16 vCPUs (AMD EPYC).", "RPBE single point of a bulk crystal, in VASP (2 atoms): 40 s on 16 vCPUs (AMD EPYC).", "PBEsol bands with spin–orbit coupling of a wire, in VASP (6 atoms): 461 s on 16 vCPUs (AMD EPYC)."]}